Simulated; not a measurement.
{"material": "amorphous Sn₃₉Zn₃₉Ga₂₂ oxide", "nominal_atomic_percent": {"Ga": 8.8, "O": 60.0, "Sn": 15.6, "Zn": 15.6}, "how_its_cells_were_made": "The learned potential PET-MAD-S 1.6 cooled 6 melts of about 102 atoms (starting temperature 3200 to 3800 K) at 70 to 83 K/ps, with its pressure corrected to DFT's, to 45% of their starting temperature, and then to 300 K in a few ps. VASP, in r²SCAN+rVV10 without spin, then relaxed each glass's atoms and volume at 0 K. Springs kept the hot anions from pairing. So fast a quench leaves more disorder than a real glass has, and the composition may really crystallise or unmix.", "cell": "Number 6 of 6. One cell's values scatter about the glass's.", "atoms_in_the_cell": {"Ga": 10, "O": 63, "Sn": 16, "Zn": 16}, "structure": {"method": "A learned potential's quench, last relaxed in r²SCAN+rVV10 by our DFT code.", "cubic_cell_side_angstrom": 10.861, "positions_angstrom": {"Ga": [[1.96, 3.98, 3.62], [4.78, 4.26, 5.09], [6.48, 7.43, 6.14], [4.62, 10.55, 8.84], [3.79, 6.83, 3.14], [6.61, 10.78, 2.9], [6.77, 5.95, 3.52], [9.94, 3.62, 8.24], [2.09, 3.79, 10.07], [10.45, 4.99, 1.24]], "O": [[0.96, 7.74, 9.95], [6.82, 1.51, 1.89], [3.49, 7.5, 9.54], [5.19, 1.12, 10.08], [8.47, 4.6, 8.65], [6.1, 3.04, 8.16], [10.24, 1.89, 8.7], [10.35, 6.51, 7.43], [0.09, 6.07, 4.96], [10.04, 3.86, 6.4], [5.52, 9.21, 9.77], [8.1, 10.19, 3.83], [6.73, 4.38, 2.6], [4.32, 8.55, 2.39], [1.69, 8.03, 1.7], [2.54, 7.96, 4.14], [9.44, 6.08, 0.05], [6.48, 9.87, 1.33], [1.32, 5.15, 0.28], [1.85, 3.96, 5.48], [4.08, 4.56, 6.77], [5.56, 0.43, 4.34], [3.68, 4.84, 9.56], [2.74, 10.6, 4.63], [1.56, 1.09, 6.96], [1.98, 2.11, 3.38], [1.2, 2.14, 10.82], [2.39, 6.64, 7.15], [4.1, 3.51, 3.46], [2.89, 10.69, 9.75], [3.77, 0.34, 2.15], [10.58, 0.8, 4.45], [6.52, 3.76, 5.63], [5.56, 0.24, 7.31], [9.12, 3.7, 0.8], [0.84, 4.31, 8.53], [2.88, 2.49, 8.79], [0.14, 9.04, 4.06], [9.3, 8.34, 9.06], [7.43, 8.77, 6.99], [7.92, 10.68, 9.47], [9.5, 9.16, 1.32], [1.25, 8.9, 6.76], [0.46, 3.79, 2.41], [4.24, 2.17, 5.72], [0.99, 10.7, 2.0], [3.65, 9.4, 7.58], [6.02, 6.42, 7.68], [8.06, 1.3, 6.37], [10.04, 6.36, 2.49], [8.94, 3.45, 4.01], [9.84, 10.18, 6.65], [3.64, 3.05, 0.52], [5.0, 8.25, 5.46], [0.44, 10.21, 9.16], [5.01, 5.93, 4.18], [6.18, 4.09, 10.86], [2.25, 5.71, 3.04], [6.96, 7.3, 2.33], [4.25, 6.32, 1.22], [7.09, 7.34, 10.54], [7.64, 6.36, 5.11], [9.58, 1.28, 2.0]], "Sn": [[1.28, 1.15, 8.98], [0.87, 5.3, 6.64], [4.9, 3.12, 9.73], [5.69, 8.08, 0.92], [2.44, 6.78, 0.26], [2.59, 9.62, 2.76], [8.14, 2.93, 2.31], [6.16, 1.95, 6.49], [9.91, 10.31, 2.9], [2.06, 8.93, 8.71], [3.82, 1.47, 3.85], [7.36, 8.76, 9.08], [4.07, 6.07, 8.08], [0.82, 10.56, 5.69], [0.63, 1.87, 1.88], [0.73, 7.14, 3.44]], "Zn": [[6.87, 0.49, 0.08], [7.87, 4.88, 10.5], [2.75, 2.81, 6.82], [7.01, 4.67, 7.41], [10.1, 8.36, 7.2], [10.17, 6.52, 9.28], [10.37, 9.21, 10.52], [3.03, 8.11, 6.0], [4.98, 4.22, 1.61], [3.56, 1.05, 0.41], [9.22, 5.13, 4.98], [8.12, 10.22, 5.75], [4.79, 10.09, 5.85], [9.57, 2.23, 5.34], [8.67, 7.39, 1.34], [9.07, 0.48, 8.11]]}}, "density": {"method": "The volume that VASP's r²SCAN+rVV10 gave after the learned potential's quench.", "known_error": "It was 4% from the measured density (root mean square) in 45 oxide glasses and dense films.", "g_per_cm3": 6.03}, "thermal_conductivity": {"method": "Calculated by the harmonic theory of Allen and Feldman, in r²SCAN+rVV10 without spin, by our plane-wave PAW DFT code. That relaxed the cell's atoms again at its volume, to 0.003 eV/Å, and found its force constants by perturbation theory, at 500 eV and Γ. They were interpolated to 4×4×4 wavevectors, with the long-ranged forces of the Born charges. A mode's diffusivity sums its couplings to the others by the heat flux, and we gave that sum's delta function a Gaussian's standard deviation of 0.97 meV, which is four spacings of the lower half of the modes. The modes have Bose–Einstein statistics, and the structure is frozen at every temperature. Anharmonicity, the long free paths of sound waves, any electrons' heat and a film's interfaces are left out.", "known_error": "It usually reads low, and it failed its check on films. For about 55 bulk oxide glasses at room temperature, it gave a median 0.8 of the measured value, and 0.65 to 1.1 for eight in ten. About a quarter of those were measured as diffusivities, which we multiplied by our own heat capacities. For 19 oxide and nitride films the median was 0.8 too, but that range was 0.5 to 1.6, and it predicted the changes between one laboratory's films no better than assuming none. In–Zn and In–Ga–Zn oxides read 0.45 to 0.75, and no oxide of Hf or Zr could be checked. Other temperatures are nearly unchecked, and the cold values can be much lower still, as Si₃N₄'s was at 100 K.", "at_300_k_w_per_m_k": 0.842, "along_x_y_and_z_at_300_k_w_per_m_k": [0.798, 0.889, 0.839], "by_temperature_w_per_m_k": {"100 K": 0.461, "150 K": 0.614, "200 K": 0.719, "250 K": 0.791, "300 K": 0.842, "400 K": 0.904, "500 K": 0.938, "600 K": 0.958}}, "dielectric_response": {"method": "Perturbation theory in r²SCAN+rVV10 by our DFT code, on a shifted 2×2×2 mesh, with the ions' part from the harmonic modes at Γ. One soft mode can dominate that part in a cell.", "known_error": "These weren't themselves checked against measurements. In 356 oxide cells both constants were a median 2% above those of a method in VASP, whose static constant erred by about 25% against measured oxides. That one was 1.6 to 1.8 times too high for five of nine films with much La or Zr, and only 0.4 to 0.6 of the four highest measured constants, those of Nb₂O₅, SrTa₂O₆, LaLuO₃ and a bismuth borate.", "electronic_dielectric_constant": 4.14, "static_dielectric_constant": 13.5, "mean_born_charges_e": {"Ga": 2.98, "O": -2.04, "Sn": 3.97, "Zn": 2.21}}, "run_times": ["r²SCAN+rVV10 relaxation, perturbation theory with a field and Allen–Feldman sums in our DFT code (105 atoms): 686 s on 16 vCPUs (AMD EPYC)."]}